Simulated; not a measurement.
{"formula": "Sr3Al4Sn2", "space_group": "P-62m", "property": "plasma frequency and Fermi velocity", "method": {"name": "r²SCAN", "program": "The DFT code and BoltzTraP2 26.3.1", "known_error": "In our tests on 28 metals, its plasma frequencies missed the measured ones by 13% in the median and were mostly too high, most of all in the magnets Fe and FeSn, at 1.7 and 2.6 times the measured."}, "notes": ["BoltzTraP2 interpolated the bands from 462 irreducible k-points. The sums over the Fermi surface are at 300 K, without spin–orbit coupling. The plasma frequency is Drude's, unscreened. All electrons are taken to have one mean free path λ, which isn't calculated. Correlations that make electrons heavier are left out."], "values": {"plasma_frequency_eV": 3.5, "rms_fermi_velocity_1e5_m_per_s": 5.85, "resistivity_times_mean_free_path_1e-16_ohm_m2": 25.7, "lowest_plasma_frequency_eV": 3.05, "highest_plasma_frequency_eV": 4.25, "resistivity_times_mean_free_path_along_best_axis_1e-16_ohm_m2": 17.9, "resistivity_times_mean_free_path_along_worst_axis_1e-16_ohm_m2": 32.7}, "structure": {"cell": {"a": 7.551, "c": 4.846}, "sites": [["Sr", "3f", 0.4185, 0, 0], ["Al", "1a", 0, 0, 0], ["Al", "3g", 0.7788, 0, 0.5], ["Sn", "2d", "1/3", "2/3", 0.5]], "relaxed_in": "r²SCAN", "starting_structure": "a calculated one from the Alexandria database"}, "ground_state": {"method": "r²SCAN", "program": "dft", "energy_above_hull_meV_per_atom": 104, "magnetic_order": "none"}, "notes_on_the_results": {"notes": ["The plasma frequency is 3.05 eV in the ab plane and 4.25 along c, with a root mean square of 3.50. On their own k-mesh, these sums have 0.36 states per eV and atom at the Fermi level.", "The resistivity times λ is 32.7 × 10⁻¹⁶ Ω m² in the ab plane and 17.9 along c, with a harmonic mean of 25.7."]}, "run_times": {"this_property": ["r²SCAN single point with band energies (9 atoms, 216 k-points, bands at 42 k-points): 27 s on 4 vCPUs (Intel Xeon).", "r²SCAN single point with band energies, 6 runs (9 atoms, 216 k-points): from 10 s (bands at 190 k-points) to 22 s (bands at 320 k-points) on 16 vCPUs, summing to 92 s.", "BoltzTraP2, band interpolation and Boltzmann transport, 4 runs (9 atoms, 5 bands): from 6 s (96 irreducible k-points) to 10 s (462 irreducible k-points) on 4 vCPUs (AMD EPYC), summing to 34 s.", "Together these used 29 vCPU-minutes."]}}